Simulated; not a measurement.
{"formula": "SrAgF6", "space_group": "P-1", "property": "effective masses", "method": {"name": "r²SCAN without spin–orbit coupling or phonons, as the bare bands' conductivity masses, averaged over each edge's carriers at 300 K", "program": "The DFT code and BoltzTraP2 26.3.1", "known_error": "We have no test on magnets or on bands as narrow as its electrons' and holes', whose masses depend strongly on the functional, and whose real carriers often hop as small polarons."}, "notes": ["A carrier's mass is the harmonic mean over directions.", "The distance to the next band is the least at one k-point, among the states within 0.1 eV of the edge.", "The moments are held in their order, which a real crystal may have lost at 300 K. Another order, even of nearly the same energy, can halve or double a heavy mass.", "Values are capped at 50 mₑ. A heavier mass is only rough, and the interpolation's noise can make it far too light.", "The remaining notes are on the crystal's structure and ground state.", "r²SCAN can choose the wrong magnetic order, or give one to a crystal that really has none."], "caution": "Some of these results are doubtful; see the notes after them.", "values": {"electron_mass_mₑ": 4.4, "electron_masses_by_direction_mₑ": {"at 2° from [10−1]": 1.7, "at 19° from b": 10, "at 25° from [111]": "over 50"}, "electron_density_of_states_mass_mₑ": 9.3, "effective_density_of_conduction_states_at_300_K_per_cm3": 7.1e+20, "distance_to_the_next_conduction_band_of_its_spin_eV": 0.25, "hole_mass_mₑ": 5.6, "hole_masses_by_direction_mₑ": {"at 2° from [111]": 2.5, "at 24° from [10−1]": 8.5, "at 9° from [01−1]": 49}, "hole_density_of_states_mass_mₑ": 7.8, "effective_density_of_valence_states_at_300_K_per_cm3": 5.5e+20, "distance_to_the_next_valence_band_of_its_spin_eV": 0.78}, "structure": {"cell": {"a": 4.518, "b": 6.111, "c": 4.838, "alpha": 101.15, "beta": 82.37, "gamma": 127.31}, "sites": [["Ag", "1a", 0, 0, 0], ["Sr", "1g", 0, 0.5, 0.5], ["F", "2i", 0.1124, 0.7556, 0.0603], ["F", "2i", 0.2889, 1.0472, 0.6554], ["F", "2i", 0.4157, 0.3576, 0.2543]], "relaxed_in": "r²SCAN", "starting_structure": "a calculated one from the Alexandria database"}, "ground_state": {"method": "r²SCAN", "program": "dft", "energy_above_hull_meV_per_atom": 0, "magnetic_order": "antiferromagnetic"}, "notes_on_the_results": {"notes": ["Electrons: 1.71 mₑ at 2° from [10−1], 10.4 at 19° from b and 310 at 25° from [111], with a harmonic mean of 4.39. Their density-of-states mass, with all bands and valleys, is 9.27 mₑ. At the edge's own wavevector, the next band of its spin lies 0.29 eV higher. Among the states within 0.1 eV of the edge, that vertical distance falls to about 0.25 eV.", "The gap of these bands, 0.64 eV, is well under HSE06's, 2.06, so their edges may be other states than the real ones, or have other shapes.", "The magnetic cell is twice as large as the crystal's primitive cell. That folds the bands, so the next band can be the same one, brought from another wavevector.", "The remaining notes are on the crystal's structure and ground state.", "The crystal's relaxation moved far from the starting structure.", "Without a U, the gap in r²SCAN of a compound with moments on an open d shell can be several times too narrow."]}, "run_times": {"this_property": ["r²SCAN single point with band energies, 5 runs (16 atoms, 192 k-points, spin-polarised): from 25 s (bands at 127 k-points) to 41 s (bands at 320 k-points) on 16 vCPUs (AMD EPYC), summing to 2.7 min.", "BoltzTraP2, band interpolation and Boltzmann transport (16 atoms, 8 bands, 664 irreducible k-points): 11 s on 4 vCPUs (Intel Xeon).", "Together these used 44 vCPU-minutes."]}}